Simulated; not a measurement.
{"fragment": "CCHCHC", "formula": "C4H2", "covered_by": "N*, 4 in the cell, or 3.9 a nm²", "face": "Ir(111)", "about": "Part of a network of reactions for the thermal atomic layer deposition of Ir on itself. The slab was cut from the crystal at rev-vdW-DF2's lattice (a = 3.859 Å), and is 11.1 Å thick, with its lowest 67% of atoms held. In rev-vdW-DF2's tests of this slab with Cl, CO and an adatom, a finer k-mesh than the energies' moved an energy of adsorption by up to 0.02 eV (1.0%), a wider cell (where the site was the same) by 0.05 eV (2.3%), and more held layers by 0.06 eV (2.9%), where the percentages are of those energies' mean size.", "method": "Plane-wave PAW DFT in our DFT code. rev-vdW-DF2 made the structures and vibrations, from starts that learned potentials proposed, and r²SCAN+rVV10, optB88-vdW and RPBE are single points on those structures. optB88-vdW is close kin to rev-vdW-DF2, so their agreement shows little. RPBE has no dispersion, so it binds large fragments too weakly, to the slab and to each other. A star marks what is adsorbed. Energies are electronic, with no zero-point energy unless they say so. PET-MAD ran with D3 dispersion. The slab is Ir96, with its lowest 64 atoms held, in a cell of 1.03 nm² by 27.5 Å, with a dipole correction. Its k-mesh is 2×2 shifted for structures and 3×3 shifted for energies, which are extrapolated from a Gaussian smearing of 0.2 eV. Each energy had a search for lower electronic states. rev-vdW-DF2's also tested for a magnet, and the other methods have spin only where it found one. In a bond or a structure the slab's atoms are marked (s) and the layer's (l), and z is from the slab's highest atom under the layer alone. Atoms count as bonded within 1.22 times the sum of their covalent radii plus 0.1 Å, and hollows of different stacking aren't told apart. Wavenumbers are with the slab held still, so by the reduced mass the stretch of a bond to one of its atoms is too low, by up to about half where that atom is much the lighter. The layer is held still too, so the stretch of a heavy atom's bond to one of its light atoms can be several times too low. The layer's copies are spectators, and whatever the equation names is added to them. Every structure has that same count, which stay whole on the slab but are arranged anew, and its energy is taken against the layer alone, as its own search arranged it, which needn't be the lowest way. What is added can squeeze the spectators into the rest of a small cell, which can cost more than on a wide face at this coverage. Only a metal atom that is added, bare or in a complex, may bond to spectators, and not if one of its ligands is their like. Any other bond to one counts as another species, and so as another step. Whether such a layer would form, or last at a process's temperature, isn't tested here.", "the_layer_alone_in_rev-vdW-DF2": {"copies_by_their_bonds": {"N to 3 Ir": 4}}, "known_errors": ["Against 9 binding energies of H, O and small molecules on Ru, Rh and Ir, derived from measurements, the mean absolute error was 0.33 eV (29% of the mean size) in rev-vdW-DF2, 0.49 (43%) in r²SCAN+rVV10, 0.33 (29%) in optB88-vdW and 0.29 (25%) in RPBE. In rev-vdW-DF2, all of them were too strong. RPBE's error is mostly that of NH₃ and two alkanes, which it binds too weakly or not at all. In rev-vdW-DF2, 7 differences between them of over 0.2 eV (0.61 on average) were 25% off, and 100% had the right sign. So rev-vdW-DF2 missed our pass mark (0.2 eV and 25%, with differences under 50% off and 85% right in sign). Trends between faces are barely tested. No measured case had a halogen, a precursor or a large ligand, or was on Mo or a compound.", "That check is of clean faces. Among spectators only two values were checked, water's binding among O on Ru and CO's barrier to burning among O on Rh (with 0.44 of a layer, against the measured 0.5), and the mean absolute error was 0.18 eV (20% of the mean size) in rev-vdW-DF2, 0.33 (37%) in r²SCAN+rVV10, 0.18 (21%) in optB88-vdW and 0.27 (30%) in RPBE. These are too few for a pass.", "A lower arrangement may exist. A fragment that is no step's reactant has seldom had such a start.", "Of 161 random states and tops on covered faces, a search twice as long from another seed found one lower by over 0.1 eV for 29 (18%), by 1.12 eV at most, and only a higher one for 25. It found one for 1 of the 2 that had none.", "In 14 random cases with no spin in the narrower cells, VASP's r²SCAN+rVV10 gave the saddles' heights over their two ends within 0.008 eV of this program's on average (1.0% of their mean size), and 0.04 eV at worst."], "search": "The learned potential PET-MAD relaxed 72 starts, and then 32 changes to the lowest. Some were set aside, as it bonded to a spectator (9 starts); it broke up (5 starts). Another learned potential relaxed the lowest again. DFT relaxed 5 of the proposed structures.", "reaction": "4 CH4(g) → CCHCHC* + 7 H2(g)", "its_energy_eV": {"covered": {"rev-vdW-DF2": 4.69, "r²SCAN+rVV10": 5.05, "optB88-vdW": 4.9, "RPBE": 6.12, "range": "1.43 eV, 28% of their mean size (0.36 eV without RPBE)", "signs": "agree"}, "clean": {"rev-vdW-DF2": 3.77, "r²SCAN+rVV10": 4.08, "optB88-vdW": 3.99, "RPBE": 5.19}}, "rise_from_the_clean_face_eV": {"rev-vdW-DF2": 0.92, "r²SCAN+rVV10": 0.97, "optB88-vdW": 0.91, "RPBE": 0.93, "range": "0.06 eV, 6% of their mean size (0.06 eV without RPBE)", "signs": "agree"}, "in_rev-vdW-DF2": {"bonded": "C to 3 Ir (×2); C to 1 Ir (×2)", "bonded_on_the_clean_face": "C to 3 Ir (×2); C to 1 Ir (×2)", "bonds_to_the_slab_Å": {"C1–Ir(s)": [2.0, 2.02, 2.11], "C2–Ir(s)": [2.3], "C4–Ir(s)": [2.3], "C6–Ir(s)": [2.0, 2.02, 2.08]}, "own_bonds_Å": {"C1–C2": 1.43, "C2–H3": 1.09, "C2–C4": 1.48, "C4–H5": 1.09, "C4–C6": 1.43}, "bader_charge_e": -0.61, "bader_charges_e": {"C1": -0.37, "C2": -0.04, "H3": 0.09, "C4": -0.04, "H5": 0.09, "C6": -0.36}, "work_function_eV": {"the_layer_alone": 5.93, "with_it": 5.36}, "wavenumbers_cm-1": "225 271 381 395 482 525 541 587 756 785 844 947 1115 1159 1247 1327 3068 3079", "to_the_nearest_spectators_Å": ["C4–N(l) 3.82", "C6–N(l) 4.65", "C6–N(l) 4.66"], "structure_Å": "C1 0.00 0.00 1.26; C2 -1.16 -0.01 2.10; H3 -1.33 -0.76 2.88; C4 -1.90 1.27 2.09; H5 -2.65 1.49 2.86; C6 -1.31 2.27 1.26; Ir(s) -1.43 -0.89 -0.01; Ir(s) 0.08 1.56 -0.02; Ir(s) 1.33 -0.84 0.03; Ir(s) -2.75 1.50 -0.03; Ir(s) -1.38 3.84 0.03; N(l) -5.38 -0.02 1.16; N(l) 2.63 4.74 1.16; N(l) -1.38 6.92 1.16"}, "run_times": ["a search for a fragment's layers with the learned potential PET-MAD (116 atoms): 1,474 s on 16 vCPUs (AMD EPYC).", "anneals by molecular dynamics, and relaxations with a learned potential, and not DFT (100 atoms): 90 s on one shared H100.", "relaxations with a learned potential, and not DFT, 2 runs (100 to 106 atoms): 1 to 3 s each on one shared H100.", "rev-vdW-DF2 relaxation of a slab in our DFT code, 9 runs (100 to 106 atoms): 60 to 279 s each on 16 vCPUs (AMD EPYC, Intel Xeon).", "rev-vdW-DF2 single point on a slab in our DFT code, with a search for lower electronic states, 4 runs (100 to 106 atoms): 98 to 1,430 s each on 16 vCPUs (AMD EPYC, Intel Xeon).", "a search for a fragment's poses with the learned potential PET-MAD (102 atoms): 221 s on 16 vCPUs (AMD EPYC).", "a search for a fragment's poses among spectators with the learned potential PET-MAD (106 atoms): 289 s on 16 vCPUs (Intel Xeon).", "r²SCAN+rVV10 single point on a slab in our DFT code, with a search for lower electronic states, 2 runs (100 to 106 atoms): 194 to 310 s each on 16 vCPUs (AMD EPYC).", "optB88-vdW single point on a slab in our DFT code, with a search for lower electronic states, 2 runs (100 to 106 atoms): 56 to 143 s each on 16 vCPUs (AMD EPYC).", "RPBE single point on a slab in our DFT code, with a search for lower electronic states, 2 runs (100 to 106 atoms): 61 to 70 s each on 16 vCPUs (AMD EPYC).", "rev-vdW-DF2 force constants of an adsorbate by finite differences in our DFT code (106 atoms): 1,043 s on 16 vCPUs (AMD EPYC)."]}